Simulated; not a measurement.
{"formula": "BiNbSe2", "space_group": "R-3m", "property": "relaxed structure and formation energy", "method": {"name": "r²SCAN", "program": "dft", "known_error": "On compounds other than oxides and halides in our tests, it missed measured formation enthalpies by 0.06 eV per atom and volumes by 1.6% on average. Its competing phases and elements may have used any of our builds. Put on one zero, their energies agreed within 0.13 meV per atom in nine of ten, but about one magnetic run in fifty ended in another state."}, "notes": ["A learned potential took the relaxation's first steps, and DFT finished it. No distortion of lower symmetry was looked for, except any that an order of spins or orbitals brings, so the crystal may be unstable against one.", "The values with spin–orbit coupling rest on a further run, with no atom moved. All the others leave it out.", "The hull is built from a list of measured and predicted phases of these elements, in the same method. Most of those were relaxed by a learned potential and then loosely by DFT, which in a few left the potential's cell as it was.", "In our tests the cohesive energies of 22 transition metals missed by 0.4 eV per atom on average, and a compound carries its elements' errors in proportion.", "Without spin–orbit coupling, which lowers free atoms of Tl, Pb, Bi and Po, the cohesive energy is too high.", "The states at the Fermi level are averaged over about 0.1 eV.", "The formation energy is relative to rhombohedral Bi, bcc Nb and trigonal Se.", "Our list of phases has no other structure of this formula, so none was compared."], "values": {"formation_energy_eV_per_atom": -0.632, "energy_above_hull_meV_per_atom": 123, "cohesive_energy_eV_per_atom": 4.07, "band_gap_eV": 0.0, "states_at_fermi_level_per_eV_per_atom": 0.54, "unenhanced_sommerfeld_coefficient_mJ_per_K2_per_mol_of_atoms": 1.28, "density_g_per_cm3": 7.75, "volume_Å3_per_atom": 24.64, "magnetic_order": "none", "formation_energy_with_spin_orbit_eV_per_atom": -0.637, "band_gap_with_spin_orbit_eV": 0.0, "states_at_fermi_level_with_spin_orbit_per_eV_per_atom": 0.61, "dimensions_of_bonding": 3, "is_polar": false, "nearest_neighbours_Å": {"Nb–Se": 2.61, "Bi–Se": 3.0}, "neighbours": {"Bi": "2 Se at 3.00 Å (180° apart) and 6 Bi at 3.50 Å", "Nb": "6 Se at 2.61 Å and 6 Nb at 3.50 Å [NbSe₆ octahedron, angles 84 to 96°]", "Se": "3 Nb at 2.61 Å and 1 Bi at 3.00 Å"}, "lowest_mixture_of_other_formulas": [{"formula": "NbSe2", "space_group": "P6_3/mmc", "share_of_atoms": 0.75, "formation_energy_eV_per_atom": -1.006, "structure_is_from": "the Materials Project"}, {"formula": "Bi", "share_of_atoms": 0.25}], "energy_above_that_mixture_meV_per_atom": 123}, "structure": {"cell": {"a": 3.496, "c": 27.941}, "sites": [["Bi", "3a", 0, 0, 0], ["Nb", "3b", 0, 0, 0.5], ["Se", "6c", 0, 0, 0.1073]], "relaxed_in": "r²SCAN", "before_relaxation": {"source": "a calculated one from the Alexandria database", "space_group": "R-3m", "cell": {"a": 3.486, "c": 28.275}, "sites": [["Bi", "3a", 0, 0, 0], ["Nb", "3b", 0, 0, 0.5], ["Se", "6c", 0, 0, 0.1069]]}}, "notes_on_the_results": {"notes": ["Through its 6 Se, Nb shares edges with 6 Nb. That count leaves out Bi.", "No lower state came from starting with parallel or opposed spins."]}, "run_times": {"relaxation_and_ground_state": ["The learned potential PET-MAD, first guess at the structure, which DFT may not use (4 atoms): 16 s on 4 vCPUs (AMD EPYC).", "r²SCAN single point, 7 runs: from 5 s (4 atoms, 432 k-points, light settings) to 10 s (8 atoms, 200 k-points, spin-polarised, light settings) on 4 vCPUs, summing to 53 s.", "r²SCAN single point, 2 runs (8 atoms, spin-polarised, light settings): 7 s (200 k-points) and 8 s (216 k-points) on 16 vCPUs (AMD EPYC).", "r²SCAN relaxation (4 atoms, 432 k-points, 5 steps): 10 s on 4 vCPUs (AMD EPYC).", "r²SCAN relaxation (4 atoms, 2,700 k-points, 5 steps): 14 s on 16 vCPUs (AMD EPYC).", "r²SCAN single point with band energies (4 atoms, 578 k-points, bands at 267 k-points): 17 s on 4 vCPUs (AMD EPYC).", "r²SCAN single point with density of states (4 atoms, 2,000 k-points): 21 s on 4 vCPUs (AMD EPYC).", "r²SCAN+SOC single point with density of states (4 atoms, 2,000 k-points): 12 s on 16 vCPUs (AMD EPYC).", "Together these used 19 vCPU-minutes."]}}